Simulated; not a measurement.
{"formula": "Ag2CdZn3Ga2S8", "space_group": "P1", "property": "point defect", "of": {"defect": "F on S's site", "site": ["S", "1a", 0.8528, 0.823, 0.7412]}, "method": {"name": "r²SCAN supercell at one k-point, searched from several starting structures in PBEsol, corrected for its size, and set against HSE06's band edges", "program": "VASP 6.6.1, with our DFT code for the band edges and the permittivity, and pydefect 0.10.1 for the correction", "known_error": "Twenty donors' levels were 0.15 eV from measured ones on average, but the seven deeper than 0.1 eV were 0.4 off and the worst 1.4; formation energies were 0.5 eV off for Schottky and Frenkel pairs, nearly all in halides, and a like calculation of neutral oxygen vacancies was 0.8 eV off."}, "notes": ["The remaining notes are on the crystal's structure and ground state.", "r²SCAN puts Cu's and Ag's filled d levels too high, so such a compound's gap is typically 0.6 to 1.1 eV too narrow, and can close."], "caution": "Some of these results are doubtful; see the notes after them.", "values": {"host_band_gap_eV": 2.66, "stable_charges": [1, -1], "transition_levels": [{"charges": "+1/-1", "above_valence_band_eV": 2.05, "below_conduction_band_eV": 0.61}], "formation_energy_with_fermi_level_at_valence_band_top_eV": {"+1": -0.07, "0": 2.3, "-1": 4.03}, "formation_energy_with_fermi_level_in_mid_gap_eV": 1.26, "growth_for_these_energies": {"favours_the_defect": "most", "chemical_potentials_from_elements_at_0_K_eV": {"F": -3.54, "S": -0.77}, "in_equilibrium_with": ["the phases into which the crystal would decompose, in its place", "elemental Ag", "solid CdS from the Materials Project", "solid ZnS from the Materials Project", "solid GaF₃ from the Materials Project", "solid CdGa₂S₄ from the Materials Project"]}, "capture_of_a_carrier": {"charge_before": -1, "captures": "hole", "zero_phonon_line_eV": 1.73, "relaxation_energy_eV": 0.51, "mean_phonon_energy_meV": 27, "huang_rhys_factor": 18.6, "classical_barrier_to_nonradiative_capture_eV": 0.74, "emission_peak_if_radiative_eV": 1.23, "emission_width_at_300_K_eV": 0.4}}, "structure": {"cell": {"a": 6.421, "b": 6.683, "c": 7.917, "alpha": 90.15, "beta": 90.03, "gamma": 89.86}, "sites": [["Ag", "1a", 0, 0, 0], ["Ag", "1a", 0.4882, 0.3203, 0.515], ["Cd", "1a", 0.9903, 0.4999, 0.2605], ["Zn", "1a", 0.4889, 0.8412, 0.2557], ["Zn", "1a", 0.4868, 0.833, 0.7584], ["Zn", "1a", 0.9888, 0.4995, 0.7581], ["Ga", "1a", 0.4896, 0.3445, 1.0032], ["Ga", "1a", 0.985, 0.9879, 0.5137], ["S", "1a", 0.3424, 0.9647, 0.5087], ["S", "1a", 0.3532, 0.5067, 0.775], ["S", "1a", 0.3851, 0.5047, 0.2431], ["S", "1a", 0.3915, 0.0129, 0.0058], ["S", "1a", 0.8438, 0.3524, 0.9934], ["S", "1a", 0.8523, 0.8547, 0.2726], ["S", "1a", 0.8528, 0.823, 0.7412], ["S", "1a", 0.8839, 0.3138, 0.5241]], "relaxed_in": "r²SCAN", "starting_structure": "a calculated one from the Materials Project"}, "ground_state": {"method": "r²SCAN", "program": "our DFT code", "energy_above_hull_meV_per_atom": 8, "magnetic_order": "none"}, "notes_on_the_results": {"notes": ["Charges from +1 to −1 were calculated, in a supercell of 64 atoms whose images lie 12.2 Å apart. There, at one mean-value k-point, away from Γ, VASP relaxed eleven defect structures with PBEsol, and then, with r²SCAN, the best at each charge that the defect held. A relaxation stops, often at its first step in the second functional, once it is predicted to gain under 4 meV more in the first or 8 meV in the second, and that gain is counted. One that runs out of steps may have up to 50 meV left. The size correction (after Kumagai and Oba) uses a static permittivity of 8.6 to 9.0 by axis. Of three sites it is on the one that is lowest at a charge of +1, by 0.06 and 0.14 eV in PBEsol. Its other charges were started only there, and on another site its levels may differ. Of the eight sites that S has, only three were calculated.", "Aligned by the mean electrostatic potential, HSE06's valence-band top lies 0.47 eV below r²SCAN's, and its conduction-band bottom 0.21 eV above r²SCAN's, whose gap is 1.99 eV with the supercell's settings. Unless it is said below, a deep level stays put while those edges move, so its depth changes by that edge's shift.", "The level (+1/−1) takes more than one electron at once (negative U), and there the charge 0 lies 0.32 eV higher.", "At a charge of +1, it has 1 Ga at 1.89 Å and 1 Zn at 2.13 Å, where S had 1 Ga at 2.28 Å, 2 Zn at 2.34 Å and 1 Ag at 2.55 Å (of which 1 Ag is now 3.35 Å away and 1 Zn is now 3.61 Å away), and lies 0.7 Å off the site. At a charge of −1, it has 2 Zn at 1.97 to 2.01 Å, where S had 1 Ga at 2.28 Å, 2 Zn at 2.34 Å and 1 Ag at 2.55 Å (of which 1 Ag is now 2.84 Å away and 1 Ga is now 2.79 Å away), and lies 1.0 Å off the site, and one Ag atom has moved 0.7 Å towards the defect's site.", "These energies put the crystal 8 meV per atom above its competing phases of other formulas, which is within the functional's error, so it is taken as level with them, which narrows the chemical potentials' range or fixes them.", "At a charge of −1 the defect can capture a hole from the valence-band top, which frees 1.73 eV. The atoms then move, by 3.6 amu^½ Å in mass-weighted distance, and give 0.51 eV to phonons, so the emission peaks at 1.23 eV. Of that relaxation, 0.10 eV is the correction for the cell's size, mostly for the ions' polarisation beyond it. The motion and its forces are only those within the cell. By the forces that set off that motion, the phonons' mean energy is 27 meV, and so the Huang–Rhys factor is 19. That makes the band 0.28 eV wide at half its height in the cold, and 0.40 eV at 300 K. The two states' parabolas cross 0.74 eV up, which is the classical barrier to capture without light. Any error in HSE06's gap passes into these energies. This capture is at the level (0/−1), 1.73 eV above the valence-band top and 0.93 eV below the conduction-band bottom. That isn't among the levels above, since the state at a charge of 0 misses being stable by 0.32 eV where it comes nearest. In that state, with one unpaired electron and 35% of the atoms' spin on one Ga, it has 2 Zn at 2.04 to 2.07 Å and 1 Ag at 2.61 Å, where S had 1 Ga at 2.28 Å, 2 Zn at 2.34 Å and 1 Ag at 2.55 Å (of which 1 Ga is now 2.73 Å away), and lies 0.7 Å off the site, and one Ag atom has moved 0.7 Å towards the defect's site. Stiff modes rule the phonons' mean energy, so the Huang–Rhys factor is a lower bound. In our tests in GaN, this method's emission peaks were 0.15 to 0.9 eV too low.", "F₂ is taken as no richer than at 1000 K and 1 bar, and all else is at 0 K. With the Fermi level less than 0.07 eV above the valence-band top its energy is below zero, so it would form until it had pushed the Fermi level back.", "Only the nearest neighbours are listed, so longer bonds may be left out. HSE06 often makes so wide a gap too narrow, by a few tenths of an eV or, in the widest, by over 2 eV, so levels may lie further from one edge or both than is given, and one just inside the true gap may be missed. The edges' error also passes into the formation energies of charged states, and of those with a shallow or localised carrier."]}, "run_times": {"this_property": ["Our DFT code, r²SCAN single point (16 atoms, 36 k-points): 23 s on 4 vCPUs (AMD EPYC).", "Our DFT code, HSE06 single point with band energies (16 atoms, 36 k-points, bands at 1 k-point): 5.1 min on 16 vCPUs (AMD EPYC).", "Our DFT code, r²SCAN single point with band energies (16 atoms, 60 k-points, bands at 4 k-points): 17 s on 16 vCPUs (AMD EPYC).", "Our DFT code, r²SCAN DFPT Γ-point phonons, permittivity and Born charges with their ground state (16 atoms, 48 k-points, further k-points of its own for the field's response): 3.4 min on 16 vCPUs (AMD EPYC).", "pydefect, finite-size charge corrections, 14 runs: 2 to 3 s each on 4 vCPUs, summing to 34 s.", "Its runs, timed or not, include those on the perfect crystal, and any on an element, but not those behind its hull of competing phases."]}}